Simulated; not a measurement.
{"formula": "VCr2Ir5", "space_group": "Immm", "property": "magnetic moments under pressure", "method": {"name": "r²SCAN, from cells of slightly less and more volume with the shape and atoms relaxed, at 0 K", "program": "dft", "known_error": "In our tests of r²SCAN on three strongly magnetic metals, the net moment's fall with pressure was within 12% of the measured one in two of them, but three times too small in YFe₂, and in 29 crystals whose d ln m/d ln V was 1 or more, another meta-GGA found no magnetic order in half, and typically differed by a factor of two in the rest."}, "notes": ["The values leave out spin–orbit coupling.", "The remaining notes are on the crystal's structure and ground state.", "r²SCAN puts the magnetic metals Cr, Fe and Co too low in energy beside many of their compounds, so one that has been made can seem unstable, most of all where that element is among its competing phases.", "r²SCAN can give a metal moments that are too large, or that the real one lacks, and can choose the wrong order."], "values": {"log_moment_slope_with_log_volume": 1.67, "hydrostatic_bulk_modulus_GPa": 287}, "structure": {"cell": {"a": 5.41, "b": 5.426, "c": 7.484}, "sites": [["V", "2a", 0, 0, 0], ["Cr", "2c", 0.5, 0.5, 0], ["Cr", "2d", 0.5, 0, 0.5], ["Ir", "2b", 0, 0.5, 0.5], ["Ir", "8k", 0.25, 0.25, 0.25]], "relaxed_in": "r²SCAN", "starting_structure": "a calculated one from the Alexandria database"}, "ground_state": {"method": "r²SCAN", "program": "dft", "energy_above_hull_meV_per_atom": 32, "magnetic_order": "ferrimagnetic"}, "notes_on_the_results": {"notes": ["With 2% less and more volume (steps of 0.02 in ln V), and the shape and atoms relaxed, in the same magnetic order, the pressure changes by +6.02 and −5.46 GPa, which is a bulk modulus of 287 GPa. Each 1% of volume changes a by 0.33%, b by 0.36% and c by 0.31%.", "The integral of the spin density's size, which is 0.86 μB per atom, changes by −3.38% when squeezed and by +3.31% when stretched, so d ln m/d ln V is 1.67. The net moment changes by −0.025 and +0.017 μB per formula unit."]}, "run_times": {"this_property": ["r²SCAN relaxation in a fixed cell, 6 runs (8 atoms, 9×9×9 k-mesh, spin-polarised, 1 step): 10 to 29 s each on 16 vCPUs, summing to 2.3 min."]}}